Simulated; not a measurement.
{"material": "perovskite CaTiO₃ with 1 Ge for Ti in 8 formula units, stress-free", "wanted": "its permittivity, soft modes and gap, as a capacitor's dielectric", "series": ["perovskite ATiO₃ with 1 Ge for Ti in 8 formula units, stress-free: A changes", "perovskite CaTiO₃ with 1 M for Ti in 8 formula units, stress-free: M changes"], "method": "Plane-wave PAW DFT in VASP 6.6.1 (a patched build, r10), at 0 K and without spin, in a neutral periodic cell, Ca₈Ti₇GeO₂₄. It has a cutoff of 600 eV, mostly the GW potentials, a correction for Pulay stress, and 8 k-points, moved a quarter of a step off Γ. The learned potential PET-MAD searched for distortions from 34 shaken starts, and PBEsol relaxed its lowest minimum. Each functional relaxed the atoms and the lattice itself, and went on downhill wherever a vibration at Γ was unstable, alone or with a strain, whose stiffness was taken from the learned potential. So only distortions with this cell's period were tried. Force constants are by central differences: along all 117 directions in PBEsol, and along the soft and polar ones (20 in r²SCAN+rVV10 and 20 in the LDA) in the others, with PBEsol's between the rest. Optical permittivities and Born charges are by perturbation theory, which VASP doesn't have for meta-GGAs. So each permittivity that is labelled r²SCAN+rVV10 has that functional's structure and forces, but PBEsol's optical part and Born charges on that structure. For fields of 1 MV/cm, the atoms are relaxed at fixed strain under the field's forces on their zero-field Born charges, with the symmetry that the field leaves. Gaps are on a finer mesh through Γ. A hybrid's is for the r²SCAN+rVV10 structure, as PBEsol's gap there plus the hybrid's change from it on a coarse mesh. The dielectric-dependent hybrid is PBE0 with its share of exact exchange set to 1 over PBEsol's mean optical permittivity there. In r²SCAN+rVV10 the force on an atom of Ge has a numerical ripple as it crosses the real-space grid. That was measured by sliding the whole crystal rigidly, at one k-point, and taken off the force constants, though some of it remains in the structure and in the values in a field. ", "definitions": "Permittivities are relative and at fixed strain, for one domain with classical ions at 0 K, and have no part from moving walls, hopping defects or carriers. a, b and c are the conventional axes of the ideal perovskite structure, as this cell deforms them. Where it shears them, values along a, b and c are along the three perpendicular directions that lie nearest to them. A mean is a third of the trace. A numerical range is for every force constant being 0.1 eV/Å² stiffer or softer, and a permittivity is given as over a value where a direction that carries a dipole is too flat to resolve. The permittivity between two fields is the change in electric displacement over the change in field, each applied to the relaxed cell. An axis's soft mode is the lowest transverse vibration that gives at least a tenth of the ions' permittivity along it, or else the one that gives most. Where several give about a tenth, a slight change in the forces can change which that is. A negative frequency is an imaginary one. A polar distortion is one that allows a polarisation which the ions on their ideal sites wouldn't, and may be only a dopant's off-centring. Shifts are from the nearest ideal sites, less the anions' mean shift. Their polarisation has no part from the electrons, and includes that of the atoms that move around a dopant or vacancy, which isn't ferroelectricity. Space groups hold within 0.012 Å, and coordinations are Hoppe's effective ones. A cell's framework is the bonds of the cations on Ti's sites, up to 1.3 times each one's mean length. The cell counts as its phase while it keeps most of the ideal framework's bonds, gains few others, and keeps roughly its shape, so it may be tilted, distorted, or rebuilt around a dopant.", "known_errors": ["Against measurements, where the first method is judged by marks that were set beforehand. In these checks alone, a cell with any polar distortion counts as having a 1/ε of 0, since none of the measured crystals is ferroelectric.", "1/ε of titanates and KTaO₃ at room temperature, in r²SCAN+rVV10, PBEsol and the LDA: 5 values are off by a mean 46%, 61% and 32%, or with signs −43%, −61% and −12% (mark 20%). That misses. Scored again afterwards, with each polar cell's own permittivity: 5 values are off by a mean 36%, 42% and 32%, or with signs −33%, −41% and −12%.", "1/ε of rutile, titanates and BaZrO₃ under 50 K, in r²SCAN+rVV10, PBEsol and the LDA: 6 values are off by a mean 32%, 49% and 31%, or with signs −27%, −49% and −2.7% (mark 20%). That misses.", "1/ε between undoped oxides or their axes, in r²SCAN+rVV10, PBEsol and the LDA: 20 changes are off by 23%, 24% and 26% of their mean size (mark 50%); the sign is right in 20, 20 and 20 of 20 (mark 80%). That passes. Scored again afterwards, with each polar cell's own permittivity: 20 changes are off by 24%, 26% and 26% of their mean size; the sign is right in 20, 19 and 20 of 20.", "1/ε with doping or alloying, in rutile, perovskites and MgO, where Al in rutile has only a sign, in r²SCAN+rVV10, PBEsol and the LDA: 7 changes are off by 132%, 122% and 136% of their mean size (mark 50%); the sign is right in 8, 5 and 7 of 10 (mark 80%). That misses. Scored again afterwards, with each polar cell's own permittivity: 7 changes are off by 62%, 72% and 63% of their mean size; the sign is right in 8, 6 and 7 of 10.", "Whether a crystal, alloy or strained film is ferroelectric when cold, in r²SCAN+rVV10, PBEsol and the LDA: it's right in 17, 15 and 17 of 19 (mark 80%). That passes.", "SrTiO₃'s permittivity between ±1 MV/cm at room temperature, from a fit that is probably extrapolated, and which of two directions in rutile a field lowers more, in r²SCAN+rVV10, PBEsol and the LDA: 1 value is off by 39%, 54% and 17%, or with signs 39%, 54% and 17% (mark 30%); the sign is right in 1, 1 and 1 of 1 (mark 100%). That misses.", "Undoped oxides' soft modes at room temperature, in r²SCAN+rVV10, PBEsol and the LDA: 11 values are off by a mean 17%, 27% and 15%, or with signs −14%, −27% and −9% (mark 15%). That misses.", "Undoped oxides' lattice constants at room temperature, in r²SCAN+rVV10, PBEsol and the LDA: 12 values are off by a mean 0.2%, 0.3% and 1.2%, or with signs −0.2%, −0.3% and −1.2% (mark 0.5%). That passes.", "Undoped oxides' optical permittivity, which for the first method is PBEsol's on its structure, in r²SCAN+rVV10, PBEsol and the LDA: 7 values are off by a mean 15%, 16% and 15%, or with signs 15%, 16% and 15% (mark 10%). That misses.", "Undoped oxides' gaps, mostly optical ones, in HSE06, the dielectric-dependent hybrid, r²SCAN+rVV10, PBEsol and the LDA: 18 values are off by a mean 8%, 6%, 29%, 42% and 40%, or with signs −2.6%, 3.0%, −29%, −42% and −40% (mark 10%); 11 changes are off by 38%, 20%, 38%, 48% and 43% of their mean size (mark 50%); the sign is right in 10, 11, 10, 9 and 10 of 11 (mark 80%). That passes.", "Undoped CaTiO₃'s permittivity in r²SCAN+rVV10 is about 290 to 590 along its axes, against a measured 170 at room temperature (quoted by Železný and others).", "A ferroelectric cell's permittivity is that of one frozen domain. So a dopant or strain that makes it more polar can lower it here, and yet raise it at room temperature, by bringing the Curie point nearer. No such permittivity has a check against measurements.", "A finer k-mesh moved a soft mode's force constant by up to 0.1 eV/Å² in rutile, anatase and SrTiO₃, which is about 3% of a permittivity of 100, and 30% of one of 1,000. Equivalent axes can differ by as much. Four cases were repeated whole on finer meshes, which moved their gaps by under 1%.", "In the first 63 repeats in Quantum ESPRESSO, with other potentials, PBEsol's 1/ε differed by a median 3%. Soft crystals differed more: KTaO₃'s permittivity was about 330 here and 2,500 there, and BaO's 109 and 75.", "A doped cell is one arrangement, and not an average over them. So the arrangement, and the cell's shape, can decide the sign of a change, and of a trend with the share.", "The learned potential slightly favours polar forms. Of the first 135 cells that were searched again from another seed, two ended lower, by 1 and 4 meV per formula unit. "], "doubts": ["Some of these results are doubtful; see the notes after them."], "static_permittivity_along_a_b_c": {"r²SCAN+rVV10": [224, 212, 156], "PBEsol": [355, 322, 202], "LDA": [128, 125, 102]}, "mean_static_permittivity": {"r²SCAN+rVV10": 197, "PBEsol": 293, "LDA": 118}, "principal_static_permittivities": {"r²SCAN+rVV10": [155, 211, 224], "PBEsol": [201, 294, 384], "LDA": [102, 122, 131]}, "optical_permittivity_along_a_b_c": {"PBEsol on the r²SCAN+rVV10 structure": [6.03, 6.03, 6.0], "PBEsol": [6.02, 6.03, 6.0], "LDA": [6.03, 6.04, 6.0]}, "along a (the most polarisable axis in PBEsol)": {"static_permittivity's_numerical_range": {"r²SCAN+rVV10": [203, 250], "PBEsol": [303, 433], "LDA": [121, 135]}, "permittivity_between_fields_of_±1_MV_per_cm": {"r²SCAN+rVV10": 134, "PBEsol": 148, "LDA": 105}, "polarisation_gained_in_each_field_uC_per_cm2": {"r²SCAN+rVV10": [11.78, 11.78], "PBEsol": [13.05, 13.05], "LDA": [9.19, 9.19]}, "energy_stored_in_each_field_J_per_cm3": {"r²SCAN+rVV10": [4.81, 4.81], "PBEsol": [4.85, 4.85], "LDA": [4.19, 4.19]}}, "soft_mode_along_a_b_c_per_cm": {"r²SCAN+rVV10": [82, 86, 86], "PBEsol": [63, 63, 70], "LDA": [107, 115, 105]}, "its_share_of_the_ions'_permittivity": {"r²SCAN+rVV10": [0.59, 0.41, 0.13], "PBEsol": [0.71, 0.18, 0.23], "LDA": [0.12, 0.2, 0.17]}, "the_cell's_lowest_and_highest_optical_vibration_per_cm": {"PBEsol": [63, 800]}, "gap_eV": {"r²SCAN+rVV10": 2.88, "PBEsol": 2.49, "LDA": 2.49, "HSE06": 4.05, "dielectric-dependent hybrid": 4.01}, "dielectric-dependent_hybrid's_share_of_exact_exchange": 0.166, "space_group": {"r²SCAN+rVV10": "P-1", "PBEsol": "P-1", "LDA": "P-1"}, "a_b_c_A": {"r²SCAN+rVV10": [3.802, 3.801, 3.792], "PBEsol": [3.8, 3.798, 3.787], "LDA": [3.764, 3.762, 3.749]}, "angles_deg": {"r²SCAN+rVV10": [90.0, 90.0, 90.8], "PBEsol": [89.9, 90.0, 91.0], "LDA": [90.0, 90.0, 91.1]}, "volume_per_formula_unit_A3": {"r²SCAN+rVV10": 54.79, "PBEsol": 54.64, "LDA": 53.06}, "mean_polar_shift_of_Ti_along_a_b_c_A": {"r²SCAN+rVV10": [0.0, 0.0, 0.0], "PBEsol": [0.0, 0.0, 0.0], "LDA": [0.0, 0.0, 0.0]}, "mean_angle_at_the_anions_that_join_octahedra_deg": {"r²SCAN+rVV10": 154.9, "PBEsol": 154.3, "LDA": 153.5}, "what_explains_them_in_r²SCAN+rVV10": {"by_element": {"Ca": {"mean_bond_A": 2.464, "shortest_bond_A": 2.322, "coordination": 7.8, "largest_shift_A": 0.24, "mean_PBEsol_born_charge_along_a_b_c_e": [2.46, 2.46, 2.43]}, "Ti": {"mean_bond_A": 1.951, "shortest_bond_A": 1.936, "coordination": 6.0, "largest_shift_A": 0.0, "mean_PBEsol_born_charge_along_a_b_c_e": [6.81, 6.83, 6.85]}, "Ge": {"mean_bond_A": 1.908, "shortest_bond_A": 1.902, "coordination": 6.0, "largest_shift_A": 0.0, "mean_PBEsol_born_charge_along_a_b_c_e": [5.24, 5.13, 5.19]}, "O": {"largest_shift_A": 0.45, "mean_PBEsol_born_charge_along_a_b_c_e": [-3.02, -3.03, -3.02]}}, "framework's_bonds": {"ideal": 48, "lost": 0, "new": 0}, "valence_edge": {"over_the_mean_potential_at_the_oxygen_cores_eV": 121.89, "elements'_shares": {"O": 0.95}}, "conduction_edge": {"over_the_mean_potential_at_the_oxygen_cores_eV": 124.76, "elements'_shares": {"Ti": 0.95}}}, "changes": {"from": "perovskite CaTiO₃, stress-free", "1000 over the mean static permittivity": {"r²SCAN+rVV10": 3.1, "PBEsol": 3.2, "LDA": 3.3, "methods_agree_on_the_sign": "yes", "note": "In PBEsol this change is only an estimate, since a direction in the cell that it's compared with is too flat to resolve. With a force constant of 0.02 eV/Å² there, 1000 over that cell's permittivity is 0.2, but it could be from 0 to 0.9."}, "the permittivity between fields of ±1 MV/cm along the most polarisable axis": {"r²SCAN+rVV10": -57.0, "PBEsol": -60.0, "LDA": -44.0, "methods_agree_on_the_sign": "yes"}, "the gap, in eV": {"r²SCAN+rVV10": 0.04, "PBEsol": 0.06, "LDA": 0.07, "HSE06": 0.08, "dielectric-dependent hybrid": 0.15, "methods_agree_on_the_sign": "yes"}}, "r²SCAN+rVV10_structure": {"cell_A": [[7.604, -0.055, -0.001], [-0.055, 7.601, 0.003], [-0.001, 0.003, 7.584]], "fractional_positions": {"Ca": "0.9865 0.0251 0.9992; 0.0179 0.9762 0.5011; 0.9761 0.5151 0.0000; 0.0249 0.4820 0.5023; 0.4751 0.0180 0.9977; 0.5239 0.9849 0.5000; 0.4821 0.5238 0.9989; 0.5135 0.4749 0.5008", "Ti": "0.2500 0.2500 0.2500; 0.2500 0.7500 0.2500; 0.2500 0.7500 0.7500; 0.7500 0.2500 0.2500; 0.7500 0.2500 0.7500; 0.7500 0.7500 0.2500; 0.7500 0.7500 0.7500", "Ge": "0.2500 0.2500 0.7500", "O": "0.2934 0.2779 0.9955; 0.0007 0.2918 0.2139; 0.2074 0.0000 0.2137; 0.2066 0.2221 0.5045; 0.0047 0.2888 0.7874; 0.2113 0.0042 0.7874; 0.2181 0.7060 0.9996; 0.9999 0.7080 0.2921; 0.2926 0.5000 0.2863; 0.2819 0.7940 0.5004; 0.0000 0.7124 0.7079; 0.2887 0.4958 0.7126; 0.7245 0.2010 0.9996; 0.4993 0.2082 0.2861; 0.7912 0.0004 0.2922; 0.7755 0.2990 0.5004; 0.4953 0.2112 0.7126; 0.7872 0.0008 0.7074; 0.7999 0.7805 0.9998; 0.5001 0.7920 0.2079; 0.7088 0.4996 0.2078; 0.7001 0.7195 0.5002; 0.5000 0.7876 0.7921; 0.7128 0.4992 0.7926"}}, "notes_on_the_results": {"doubts": ["The functionals differ more than twofold on the static permittivity along a (the most polarisable axis in PBEsol)."]}, "run_times": ["a search with the learned potential PET-MAD (40 atoms): 240 s on 16 vCPUs (AMD EPYC).", "PBEsol relaxation in VASP, 2 runs (40 atoms): 152 to 253 s each on 32 vCPUs (Intel Xeon).", "PBEsol forces on displaced atoms in VASP, 8 runs (40 atoms): 1,411 to 3,059 s each on 32 vCPUs (AMD EPYC, Intel Xeon).", "r²SCAN+rVV10 relaxation in VASP (40 atoms): 1,221 s on 32 vCPUs (AMD EPYC).", "PBEsol permittivity and Born charges by perturbation theory in VASP, 2 runs (40 atoms): 1,461 to 1,573 s each on 32 vCPUs (AMD EPYC).", "r²SCAN+rVV10 forces on displaced atoms in VASP, 6 runs (40 atoms): 1,034 to 1,562 s each on 32 vCPUs (AMD EPYC).", "r²SCAN+rVV10 forces on a crystal that slides across the grid in VASP, 2 runs (40 atoms): 226 to 1,445 s each on 16 vCPUs (Intel Xeon).", "r²SCAN+rVV10 relaxation under constant forces in VASP, 2 runs (40 atoms): 1,562 to 1,867 s each on 32 vCPUs (AMD EPYC).", "r²SCAN+rVV10 levels on a fine mesh in VASP (40 atoms): 971 s on 32 vCPUs (AMD EPYC).", "PBEsol relaxation under constant forces in VASP (40 atoms): 625 s on 32 vCPUs (AMD EPYC).", "PBEsol levels on a fine mesh in VASP, 2 runs (40 atoms): 396 to 438 s each on 32 vCPUs (AMD EPYC, Intel Xeon).", "LDA relaxation in VASP (40 atoms): 243 s on 32 vCPUs (AMD EPYC).", "LDA forces on displaced atoms in VASP, 2 runs (40 atoms): 1,219 to 1,568 s each on 32 vCPUs (AMD EPYC).", "LDA permittivity and Born charges by perturbation theory in VASP (40 atoms): 1,601 s on 32 vCPUs (AMD EPYC).", "LDA relaxation under constant forces in VASP (40 atoms): 287 s on 32 vCPUs (Intel Xeon).", "LDA levels on a fine mesh in VASP (40 atoms): 584 s on 32 vCPUs (AMD EPYC).", "HSE06 single point in VASP (40 atoms): 938 s on 32 vCPUs (AMD EPYC).", "dielectric-dependent hybrid single point in VASP (40 atoms): 770 s on 32 vCPUs (Intel Xeon)."]}